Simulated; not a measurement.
{"formula": "CaAgZn", "space_group": "Ima2", "property": "electric field gradients and quadrupole couplings", "method": {"name": "r²SCAN", "program": "dft", "known_error": "In our tests on 74 crystals, 83 quadrupole couplings of various elements lay typically 10% from the measured ones, and within 25% four times in five, though small ones can be far off."}, "notes": ["The gradients are for atoms at rest. Vzz is the tensor's principal value of largest size. A coupling is the size of eQVzz/h, for the isotope's tabulated quadrupole moment Q (Stone, IAEA, INDC(NDS)-0833, 2021)."], "caution": "Some of these results are doubtful; see the notes after them.", "values": {"sites": {"Ca": {"Vzz_1e21_V_per_m2": 0.58, "asymmetry": 0.62, "isotope": "43Ca", "quadrupole_coupling_size_MHz": 0.577, "highest_NQR_line_MHz": 0.119}, "Ag": {"Vzz_1e21_V_per_m2": 5.15, "asymmetry": 0.63}, "Zn": {"Vzz_1e21_V_per_m2": -3.65, "asymmetry": 0.99, "isotope": "67Zn", "quadrupole_coupling_size_MHz": 10.8, "highest_NQR_line_MHz": 2.85}}}, "structure": {"cell": {"a": 4.643, "b": 7.732, "c": 7.267}, "sites": [["Ca", "4b", 0.25, 0.1986, 0], ["Ag", "4b", 0.25, 0.6011, 0.1958], ["Zn", "4b", 0.25, 0.5754, 0.8165]], "relaxed_in": "r²SCAN", "starting_structure": "a calculated one from the Open Quantum Materials Database"}, "ground_state": {"method": "r²SCAN", "program": "dft", "energy_above_hull_meV_per_atom": 3, "magnetic_order": "none"}, "notes_on_the_results": {"notes": ["At Ca and Ag, a coarser mesh of k-points may change the gradient by up to a quarter, or by 0.04 × 10²¹ V/m² where it is small.", "Where the asymmetry is near 1, Vzz's sign and axis say little."]}, "run_times": {"this_property": ["r²SCAN single point with electric field gradients (6 atoms, 3,072 k-points): 26 s on 16 vCPUs (Intel Xeon).", "r²SCAN single point with electric field gradients (6 atoms, 1,440 k-points): 52 s on 4 vCPUs (Intel Xeon).", "Together these used 10 vCPU-minutes."]}}